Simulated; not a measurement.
{"material": "amorphous Sc₄₉Zr₃₀Hf₂₁ oxide", "nominal_atomic_percent": {"Hf": 7.62, "O": 63.7, "Sc": 17.79, "Zr": 10.89}, "how_its_cells_were_made": "The learned potential PET-MAD-S 1.6 cooled 6 melts of about 101 atoms (starting temperature 3800 to 4400 K) at 83 to 860 K/ps, with its pressure corrected to DFT's, to 45% of their starting temperature, and then to 300 K in a few ps. VASP, in r²SCAN+rVV10 without spin, then relaxed each glass's atoms and volume at 0 K. Springs kept the hot anions from pairing. So fast a quench leaves more disorder than a real glass has, and the composition may really crystallise or unmix.", "cells": 6, "density": {"method": "The volume that VASP's r²SCAN+rVV10 gave after the learned potential's quench.", "known_error": "It was 4% from the measured density (root mean square) in 45 oxide glasses and dense films.", "g_per_cm3": 5.62}, "thermal_conductivity": {"method": "Calculated by the harmonic theory of Allen and Feldman, in r²SCAN+rVV10 without spin, by our plane-wave PAW DFT code. That relaxed each cell's atoms again at its volume, to 0.003 eV/Å, and found its force constants by perturbation theory, at 500 eV and Γ. They were interpolated to 4×4×4 wavevectors, with the long-ranged forces of the Born charges. A mode's diffusivity sums its couplings to the others by the heat flux, and we gave that sum's delta function a Gaussian's standard deviation of 1.1 to 1.2 meV, which is four spacings of the lower half of the modes. The modes have Bose–Einstein statistics, and the structure is frozen at every temperature. Anharmonicity, the long free paths of sound waves, any electrons' heat and a film's interfaces are left out.", "known_error": "It usually reads low, and it failed its check on films. For about 55 bulk oxide glasses at room temperature, it gave a median 0.8 of the measured value, and 0.65 to 1.1 for eight in ten. About a quarter of those were measured as diffusivities, which we multiplied by our own heat capacities. For 19 oxide and nitride films the median was 0.8 too, but that range was 0.5 to 1.6, and it predicted the changes between one laboratory's films no better than assuming none. In–Zn and In–Ga–Zn oxides read 0.45 to 0.75, and no oxide of Hf or Zr could be checked. Other temperatures are nearly unchecked, and the cold values can be much lower still, as Si₃N₄'s was at 100 K.", "numerical_tests": "In tests on three to fourteen oxide cells each, other k-points, a higher cutoff or HSE06 moved the value at 300 K by under 2%. Twice the atoms moved Al₂O₃'s by 2%, and SiO₂'s by −1 ± 8%. VASP's force constants, with our own sum, agreed within 3% in two cells.", "cautions": ["Some of these results are doubtful; see the notes after them."], "at_300_k_w_per_m_k": 1.02, "its_standard_error_over_the_cells": 0.01, "by_cell_at_300_k_w_per_m_k": {"1": 1.06, "2": 1.03, "3": 1.02, "4": 1.04, "5": 0.976, "6": 1.01}, "thermal_diffusivity_at_300_k_mm2_per_s": 0.401, "by_temperature_w_per_m_k": {"100 K": 0.474, "150 K": 0.689, "200 K": 0.843, "250 K": 0.95, "300 K": 1.02, "400 K": 1.11, "500 K": 1.16, "600 K": 1.19}, "notes_on_the_results": {"cautions": ["In cell 4, some interpolated modes away from Γ are imaginary, and are left out."]}}, "minimum_thermal_conductivity": {"method": "Cahill and Pohl's formula, for comparison, with the speeds of sound from Voigt's averages of VASP's r²SCAN+rVV10 elastic constants. For those a learned potential proposed how the ions follow a strain.", "known_error": "For about 75 oxides and nitrides, the value at 300 K was a median 1.0 times the measured one, and 0.7 to 1.6 for eight in ten. Such cells' Young's moduli average about a fifth under the measured ones, so the speeds are probably a tenth low.", "longitudinal_and_transverse_speeds_km_per_s": [5.81, 3.0], "at_300_k_w_per_m_k": 1.1, "at_high_temperature_w_per_m_k": 1.2}, "thermodynamics": {"method": "Our harmonic sums over the same r²SCAN+rVV10 modes of our DFT code, at constant volume.", "known_error": "They weren't checked against measurements. They leave out anharmonicity, expansion, the glass transition and the configurational entropy.", "heat_capacity_j_per_g_k": {"100 K": 0.171, "150 K": 0.274, "200 K": 0.354, "250 K": 0.413, "300 K": 0.455, "400 K": 0.507, "500 K": 0.536, "600 K": 0.554}, "vibrational_entropy_at_300_k_j_per_k_and_mole_of_atoms": 18.8, "zero_point_energy_mev_per_atom": 67.9}, "vibrations": {"method": "Our sums over the same harmonic r²SCAN+rVV10 modes and Allen–Feldman diffusivities of our DFT code, with the cells pooled. A participation ratio is 1 where all atoms share a mode's energy equally.", "known_error": "They weren't checked against measurements. In four cells of various glasses, VASP's wavenumbers agreed within about 5 cm⁻¹ (root mean square). So small a cell describes the lowest band poorly, and overstates a localised mode's participation ratio.", "columns": ["per cent of the modes", "their mean diffusivity in mm²/s", "per cent of the conductivity at 300 K", "their mean participation ratio at Γ", "per cent of the infrared intensity at Γ, by the Born charges of every cell"], "by_wavenumber_per_cm": {"0 to 50": [1.2, 1.192, 4.8, 0.2, 0.2], "50 to 100": [5.4, 0.614, 10.8, 0.24, 0.8], "100 to 150": [8.2, 0.477, 12.5, 0.29, 1.6], "150 to 200": [8.5, 0.45, 11.8, 0.37, 2.9], "200 to 250": [8.6, 0.43, 11.1, 0.42, 6.8], "250 to 300": [8.9, 0.402, 10.2, 0.43, 10.5], "300 to 350": [8.9, 0.375, 9.0, 0.45, 16.2], "350 to 400": [8.9, 0.348, 7.8, 0.44, 15.0], "400 to 450": [8.3, 0.321, 6.3, 0.42, 15.2], "450 to 500": [8.0, 0.294, 5.1, 0.38, 11.4], "500 to 550": [6.9, 0.27, 3.7, 0.34, 7.7], "550 to 600": [5.0, 0.265, 2.4, 0.31, 4.8], "600 to 650": [3.9, 0.257, 1.6, 0.31, 2.2], "650 to 700": [3.7, 0.27, 1.4, 0.29, 1.8], "700 to 750": [2.9, 0.276, 1.1, 0.22, 1.3], "750 to 800": [2.0, 0.183, 0.4, 0.14, 1.1], "800 to 850": [0.7, 0.115, 0.1, 0.05, 0.4], "850 to 900": [0.1, 0.03, 0.0, 0.02, 0.1]}}, "dielectric_response": {"method": "Perturbation theory in r²SCAN+rVV10 by our DFT code, on a shifted 2×2×2 mesh, with the ions' part from the harmonic modes at Γ. One soft mode can dominate that part in a cell, so these are medians over every cell.", "known_error": "These weren't themselves checked against measurements. In 356 oxide cells both constants were a median 2% above those of a method in VASP, whose static constant erred by about 25% against measured oxides. That one was 1.6 to 1.8 times too high for five of nine films with much La or Zr, and only 0.4 to 0.6 of the four highest measured constants, those of Nb₂O₅, SrTa₂O₆, LaLuO₃ and a bismuth borate.", "electronic_dielectric_constant": 4.46, "static_dielectric_constant": 23.3, "mean_born_charges_e": {"Hf": 4.96, "O": -2.52, "Sc": 3.82, "Zr": 5.03}}, "notes_on_the_results": {"remarks": ["1 of the 6 melts showed Bragg peaks at first, and ended amorphous only when cooled again, faster."]}, "run_times": ["r²SCAN+rVV10 relaxation, perturbation theory with a field and Allen–Feldman sums in our DFT code, 6 runs (99 to 102 atoms): 608 to 773 s each on 16 vCPUs (AMD EPYC)."]}